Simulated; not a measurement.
{"formula": "HfNiSi", "space_group": "F-43m", "property": "band gap under pressure", "method": {"name": "r²SCAN, from cells of slightly less and more volume with the shape and atoms relaxed, at 0 K", "program": "dft", "known_error": "In our tests of r²SCAN on nine mostly stiff crystals without moments, the gap's dE/d ln V was on average 1.0 eV from the measured one and its dE/dP 7 meV per GPa, though a soft crystal's error per GPa can be many times that."}, "notes": ["The slopes leave out spin–orbit coupling, which can change them.", "The remaining notes are on the crystal's structure and ground state.", "In an intermetallic compound, boride, carbide or silicide of a transition metal, the gap in r²SCAN can be too wide as well as too narrow."], "caution": "Some of these results are doubtful; see the notes after them.", "values": {"gap_slope_with_pressure_meV_per_GPa": 7.9, "gap_slope_with_log_volume_eV": -1.31, "least_direct_gap_slope_with_log_volume_eV": 0.72, "hydrostatic_bulk_modulus_GPa": 166}, "structure": {"cell": {"a": 5.753}, "sites": [["Hf", "4a", 0, 0, 0], ["Ni", "4c", 0.25, 0.25, 0.25], ["Si", "4b", 0.5, 0.5, 0.5]], "relaxed_in": "r²SCAN", "starting_structure": "a guess, made by putting other elements into another crystal's structure, and relaxing or resizing it with learned potentials"}, "ground_state": {"method": "r²SCAN", "program": "dft", "energy_above_hull_meV_per_atom": 64, "band_gap_eV": 0.85, "band_gap_with_spin_orbit_eV": 0.8, "magnetic_order": "none"}, "notes_on_the_results": {"notes": ["With 2% less and more volume (steps of 0.02 in ln V), and the shape and atoms relaxed, the pressure changes by +3.46 and −3.18 GPa, which is a bulk modulus of 166 GPa.", "The r²SCAN gap changes by +27 meV when squeezed and by −26 meV when stretched, so dE/d ln V is −1.31 eV and dE/dP is 7.9 meV per GPa.", "The least direct gap changes by −15 meV when squeezed and by +13 meV when stretched, so its dE/d ln V is 0.72 eV and its dE/dP is −4.3 meV per GPa.", "A slope of under 1 eV in the volume is within the method's error, so even its sign is unsure.", "The remaining notes are on the crystal's structure and ground state.", "The crystal lies 64 meV per atom above another structure of this formula, one from the Materials Project in space group Pnma."]}, "run_times": {"this_property": ["r²SCAN relaxation in a fixed cell, 3 runs (3 atoms, 9×9×9 k-mesh, 1 step): 6 to 7 s each on 4 vCPUs (Intel Xeon), summing to 19 s.", "r²SCAN single point with band energies, 3 runs (3 atoms, bands at 34 k-points): from 6 s (8×8×8 k-mesh) to 6 s (432 k-points) on 4 vCPUs (Intel Xeon), summing to 18 s.", "Together these used 2.5 vCPU-minutes."]}}